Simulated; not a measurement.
{"formula": "NbMo2B4", "space_group": "Immm", "property": "orbital make-up of the electronic states", "method": {"name": "r²SCAN, with Löwdin's projections of the states", "program": "our DFT code", "known_error": "In our tests on 61 crystals, our DFT code and VASP agreed within 0.05 eV on a centre and 1 point on a share nine times in ten, but another choice of orbitals often changes a share by 10 to 60% of itself, and typically moves a centre by 0.1 eV, or by 0.3 for an early metal's d and 0.7 for a metal's p."}, "notes": ["Our DFT code projects the states on free atoms' orbitals, made orthogonal by Löwdin's method, and our own script averages over energy, so counts and shares are approximate.", "A shell's centre is the mean energy of the middle 80% of its filled states, over all its element's atoms, and its marks are the means around their 10% and 90% points. Its count includes its share of the bonds, so a formally empty shell has one too.", "Energies are from the Fermi level, and states are counted down to −17 eV. A shell may have gaps between its marks, so its centre is a mean and needn't be a level. Weight in a distant band can pull a mark far out, and the centre too.", "Densities of states are of both spins, and are converged to about 5%, except beside narrow peaks and in dips. Those at the Fermi level are averaged over about 0.1 eV, so beside a steep edge they take in its tail.", "The rest of the states lies in shells that aren't named, such as most elements' outer s, or in no orbital, as between the atoms. Most metals' empty p shells aren't projected on, so their neighbours' counts and shares take in part of that weight."], "structure": {"cell": {"a": 3.092, "b": 3.197, "c": 13.919}, "sites": [["Nb", "2a", 0, 0, 0], ["Mo", "4j", 0.5, 0, 0.1857], ["B", "4i", 0, 0, 0.434], ["B", "4j", 0.5, 0, 0.3652]], "relaxed_in": "r²SCAN", "starting_structure": "a calculated one, made by putting other elements into a structure from the Materials Project or the Crystallography Open Database and relaxing it with the learned potential PET-OMat"}, "values": {"filled_shells": {"Nb 4d": {"electrons_per_atom": 4.1, "centre_eV": -4.54, "lower_mark_eV": -10.1, "upper_mark_eV": -0.9}, "Mo 4d": {"electrons_per_atom": 5.1, "centre_eV": -3.78, "lower_mark_eV": -7.6, "upper_mark_eV": -0.7}, "B 2p": {"electrons_per_atom": 2.4, "centre_eV": -5.74, "lower_mark_eV": -10.1, "upper_mark_eV": -2.9}}, "states_at_the_fermi_level_per_eV_per_atom": 0.34, "mean_states_per_eV_per_atom_in_ranges_from_the_fermi_level": {"−1.5 to 0 eV": 0.29, "−0.3 to 0 eV": 0.31, "0 to 0.3 eV": 0.38, "0 to 1.5 eV": 0.48}, "shares_at_the_fermi_level_percent": {"Mo 4d": 64, "Nb 4d": 18, "B 2p": 14, "the rest": 3}, "states_at_the_fermi_level_per_eV_per_atom_of_its_element": {"Nb 4d": 0.44, "Mo 4d": 0.77, "B 2p": 0.084}}, "ground_state": {"method": "r²SCAN", "program": "our DFT code", "energy_above_hull_meV_per_atom": 9, "magnetic_order": "none"}, "notes_on_the_results": {"notes": ["Within 1.5 eV of the Fermi level the density of states, per eV and atom and averaged over about 0.1 eV, is highest (0.65) at +1.40 eV. Within 1.5 eV of the Fermi level it is lowest (0.14) at the lower end of that range."]}, "run_times": {"this_property": ["Our DFT code, r²SCAN single point with density of states (7 atoms, 12×12×12 k-mesh, 22×22×22 k-mesh for the density of states): 25 s on 16 vCPUs (AMD EPYC)."]}}